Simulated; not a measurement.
{"material": "amorphous Be₀.₉Mg₀.₁O₁ on GaN", "family": "amorphous insulators on GaN and silicon carbide", "design": {"channel": "GaN", "host": "Be", "guest": "Mg", "share": 0.1, "nitrogen": 0}, "what": "one periodic stack of amorphous Be₀.₉Mg₀.₁O₁ and GaN(0001), with two interfaces", "formula": "Be71Ga120Mg8H18N120O88", "method": "Quenched from the melt with the learned potential PET-MAD, and partly relaxed in r²SCAN with the channel's inner planes held. The barriers use this stack's line-up, HSE06 edges for the channel, and dielectric-dependent PBE0 edges for the vibrating glass. The channel is two mirrored halves, whose backs are capped with hydrogen and face each other across a gap.", "check_against_measurements": {"summary": "Barriers for holes were compared with 18 photoemission values from three groups, mostly of simple oxides on GaN. A change of insulator within one group's values was 0.63 eV off, against 1.03 eV for predicting no change, but among the metal oxides alone it was hardly better than predicting no change. Barriers for electrons failed the same check (1.6 eV off, no better than no change), and oxynitrides, the interface's own dipole and the other properties are unchecked.", "properties": {"barrier for holes": {"bar": "missed, with an error in a change of 0.63 eV, where 0.5 was allowed and predicting no change gives 1.03", "least_change_taken_as_resolved": "0.65 eV"}}, "failed": {"barrier for electrons": "an error in a change of 1.63 eV, against a bar of 0.50 and 1.60 for predicting no change"}}, "known_limit": "Against 12 measured cases on GaN and SiC, ten of this method's conduction edges were within about 0.8 eV, as often high as low. MgO's was about 3 eV too low, and that of an oxide of Al and Ti 1.5 eV too high. So a change in the barrier for electrons between insulators was no better than predicting none.", "caveats": ["By our own rule, a cell is partly crystallised if its cations' strongest Bragg peak is over half a perfect crystal's. Glassy ones have 0.15 to 0.4 of it, and some lie between.", "The hybrid's gaps of these glasses can miss those of real films by about 2 eV either way. Silica's is 9.9 eV against a measured 8.9 (Afanas'ev and Stesmans, 2000), and MgO's barriers on GaN are 2.3 eV for holes and 0.1 for electrons, against a measured 1.2 and 2.8 (Supardan and colleagues, 2019)."], "quench_ps": 13.8, "partly_crystallised": false, "strongest_bragg_peak_of_the_cations": 0.123, "barriers_ev": {"electrons": 2.888, "holes": 1.871}, "r2scan_gap_at_one_k_point_ev": 2.399, "largest_force_left_ev_angstrom": 0.09, "structure_from_learned_potential": {"lattice_angstrom": [[9.567, 5.524, 0.0], [-9.567, 5.524, 0.0], [0.0, 0.0, 45.878]], "sites_fractional": [["Ga", 0.0055, 0.5017, 0.6102], ["Ga", 0.1635, 0.8298, 0.6095], ["Ga", 0.0048, 0.9966, 0.6156], ["Ga", 0.1695, 0.3373, 0.6098], ["Ga", 0.3362, 0.6638, 0.6131], ["Ga", 0.3369, 0.1626, 0.6118], ["Ga", 0.5025, 0.5037, 0.608], ["Ga", 0.6645, 0.8306, 0.6094], ["Ga", 0.4914, 0.9894, 0.6121], ["Ga", 0.6757, 0.3352, 0.6124], ["Ga", 0.8287, 0.6713, 0.6123], ["Ga", 0.8254, 0.1579, 0.6112], ["N", 0.1719, 0.6666, 0.5971], ["N", 0.331, 0.9971, 0.5966], ["N", 0.1685, 0.1662, 0.5994], ["N", 0.3325, 0.5008, 0.5955], ["N", 0.497, 0.8295, 0.597], ["N", 0.5046, 0.3321, 0.5991], ["N", 0.6664, 0.6682, 0.5945], ["N", 0.8394, 0.9981, 0.5987], ["N", 0.6596, 0.1611, 0.5979], ["N", 0.8376, 0.5048, 0.5985], ["N", 0.9975, 0.834, 0.5973], ["N", 0.9949, 0.3276, 0.5983], ["Ga", 0.1683, 0.667, 0.5548], ["Ga", 0.3334, 0.9997, 0.5547], ["Ga", 0.1663, 0.1655, 0.5558], ["Ga", 0.3333, 0.5011, 0.554], ["Ga", 0.4989, 0.8324, 0.5548], ["Ga", 0.5007, 0.3326, 0.5554], ["Ga", 0.6673, 0.6673, 0.5536], ["Ga", 0.8352, 0.9995, 0.5556], ["Ga", 0.6651, 0.1656, 0.5553], ["Ga", 0.8337, 0.5014, 0.5554], ["Ga", 0.9989, 0.8338, 0.5552], ["Ga", 0.9991, 0.3323, 0.555], ["N", 0.0, 0.5, 0.541], ["N", 0.1667, 0.8333, 0.541], ["N", 0.0, 0.0, 0.541], ["N", 0.1667, 0.3333, 0.541], ["N", 0.3333, 0.6667, 0.541], ["N", 0.3333, 0.1667, 0.541], ["N", 0.5, 0.5, 0.541], ["N", 0.6667, 0.8333, 0.541], ["N", 0.5, 0.0, 0.541], ["N", 0.6667, 0.3333, 0.541], ["N", 0.8333, 0.6667, 0.541], ["N", 0.8333, 0.1667, 0.541], ["Ga", 0.0, 0.5, 0.4983], ["Ga", 0.1667, 0.8333, 0.4983], ["Ga", 0.0, 0.0, 0.4983], ["Ga", 0.1667, 0.3333, 0.4983], ["Ga", 0.3333, 0.6667, 0.4983], ["Ga", 0.3333, 0.1667, 0.4983], ["Ga", 0.5, 0.5, 0.4983], ["Ga", 0.6667, 0.8333, 0.4983], ["Ga", 0.5, 0.0, 0.4983], ["Ga", 0.6667, 0.3333, 0.4983], ["Ga", 0.8333, 0.6667, 0.4983], ["Ga", 0.8333, 0.1667, 0.4983], ["N", 0.1667, 0.6667, 0.4844], ["N", 0.3333, 1.0, 0.4844], ["N", 0.1667, 0.1667, 0.4844], ["N", 0.3333, 0.5, 0.4844], ["N", 0.5, 0.8333, 0.4844], ["N", 0.5, 0.3333, 0.4844], ["N", 0.6667, 0.6667, 0.4844], ["N", 0.8333, 1.0, 0.4844], ["N", 0.6667, 0.1667, 0.4844], ["N", 0.8333, 0.5, 0.4844], ["N", 0.0, 0.8333, 0.4844], ["N", 1.0, 0.3333, 0.4844], ["Ga", 0.1667, 0.6667, 0.4417], ["Ga", 0.3333, 1.0, 0.4417], ["Ga", 0.1667, 0.1667, 0.4417], ["Ga", 0.3333, 0.5, 0.4417], ["Ga", 0.5, 0.8333, 0.4417], ["Ga", 0.5, 0.3333, 0.4417], ["Ga", 0.6667, 0.6667, 0.4417], ["Ga", 0.8333, 1.0, 0.4417], ["Ga", 0.6667, 0.1667, 0.4417], ["Ga", 0.8333, 0.5, 0.4417], ["Ga", 0.0, 0.8333, 0.4417], ["Ga", 1.0, 0.3333, 0.4417], ["N", 0.0, 0.5, 0.4278], ["N", 0.1667, 0.8333, 0.4278], ["N", 0.0, 0.0, 0.4278], ["N", 0.1667, 0.3333, 0.4278], ["N", 0.3333, 0.6667, 0.4278], ["N", 0.3333, 0.1667, 0.4278], ["N", 0.5, 0.5, 0.4278], ["N", 0.6667, 0.8333, 0.4278], ["N", 0.5, 0.0, 0.4278], ["N", 0.6667, 0.3333, 0.4278], ["N", 0.8333, 0.6667, 0.4278], ["N", 0.8333, 0.1667, 0.4278], ["Ga", 0.0, 0.5, 0.3851], ["Ga", 0.1667, 0.8333, 0.3851], ["Ga", 0.0, 0.0, 0.3851], ["Ga", 0.1667, 0.3333, 0.3851], ["Ga", 0.3333, 0.6667, 0.3851], ["Ga", 0.3333, 0.1667, 0.3851], ["Ga", 0.5, 0.5, 0.3851], ["Ga", 0.6667, 0.8333, 0.3851], ["Ga", 0.5, 0.0, 0.3851], ["Ga", 0.6667, 0.3333, 0.3851], ["Ga", 0.8333, 0.6667, 0.3851], ["Ga", 0.8333, 0.1667, 0.3851], ["N", 0.1667, 0.6667, 0.3712], ["N", 0.3333, 1.0, 0.3712], ["N", 0.1667, 0.1667, 0.3712], ["N", 0.3333, 0.5, 0.3712], ["N", 0.5, 0.8333, 0.3712], ["N", 0.5, 0.3333, 0.3712], ["N", 0.6667, 0.6667, 0.3712], ["N", 0.8333, 1.0, 0.3712], ["N", 0.6667, 0.1667, 0.3712], ["N", 0.8333, 0.5, 0.3712], ["N", 0.0, 0.8333, 0.3712], ["N", 1.0, 0.3333, 0.3712], ["H", 0.3333, 1.0, 0.3489], ["H", 0.1667, 0.1667, 0.3489], ["H", 0.3333, 0.5, 0.3489], ["H", 0.5, 0.8333, 0.3489], ["H", 0.6667, 0.6667, 0.3489], ["H", 0.6667, 0.1667, 0.3489], ["H", 0.8333, 0.5, 0.3489], ["H", 0.0, 0.8333, 0.3489], ["H", 1.0, 0.3333, 0.3489], ["Ga", 0.0017, 0.5029, 0.002], ["Ga", 0.1694, 0.8312, 0.9995], ["Ga", 0.0098, 0.9985, 0.0021], ["Ga", 0.1667, 0.3298, 0.9988], ["Ga", 0.339, 0.6718, 0.0023], ["Ga", 0.3338, 0.1681, 0.9987], ["Ga", 0.5072, 0.509, 0.9986], ["Ga", 0.6708, 0.8374, 0.0013], ["Ga", 0.5008, 0.9998, 0.9986], ["Ga", 0.6724, 0.3358, 0.001], ["Ga", 0.8422, 0.6735, 0.9987], ["Ga", 0.8354, 0.1641, 0.9987], ["N", 0.1712, 0.6672, 0.0149], ["N", 0.3346, 0.0018, 0.013], ["N", 0.1719, 0.1699, 0.0151], ["N", 0.3358, 0.4998, 0.0126], ["N", 0.5063, 0.8393, 0.0153], ["N", 0.5027, 0.3383, 0.0121], ["N", 0.6715, 0.6695, 0.0132], ["N", 0.8405, 0.0004, 0.0139], ["N", 0.6688, 0.1651, 0.0134], ["N", 0.8346, 0.5043, 0.0148], ["N", 0.0059, 0.8316, 0.0157], ["N", 0.0012, 0.3327, 0.0129], ["Ga", 0.1672, 0.6674, 0.057], ["Ga", 0.3332, 0.0002, 0.0559], ["Ga", 0.1678, 0.1672, 0.0569], ["Ga", 0.3336, 0.4992, 0.056], ["Ga", 0.5012, 0.835, 0.0572], ["Ga", 0.4999, 0.334, 0.0558], ["Ga", 0.6676, 0.6667, 0.0562], ["Ga", 0.8345, 0.0003, 0.0566], ["Ga", 0.6668, 0.1657, 0.0561], ["Ga", 0.8333, 0.5012, 0.0568], ["Ga", 0.0007, 0.8325, 0.0571], ["Ga", 0.0002, 0.3326, 0.0561], ["N", 0.0, 0.5, 0.0706], ["N", 0.1667, 0.8333, 0.0706], ["N", 0.0, 0.0, 0.0706], ["N", 0.1667, 0.3333, 0.0706], ["N", 0.3333, 0.6667, 0.0706], ["N", 0.3333, 0.1667, 0.0706], ["N", 0.5, 0.5, 0.0706], ["N", 0.6667, 0.8333, 0.0706], ["N", 0.5, 0.0, 0.0706], ["N", 0.6667, 0.3333, 0.0706], ["N", 0.8333, 0.6667, 0.0706], ["N", 0.8333, 0.1667, 0.0706], ["Ga", 0.0, 0.5, 0.1132], ["Ga", 0.1667, 0.8333, 0.1132], ["Ga", 0.0, 0.0, 0.1132], ["Ga", 0.1667, 0.3333, 0.1132], ["Ga", 0.3333, 0.6667, 0.1132], ["Ga", 0.3333, 0.1667, 0.1132], ["Ga", 0.5, 0.5, 0.1132], ["Ga", 0.6667, 0.8333, 0.1132], ["Ga", 0.5, 0.0, 0.1132], ["Ga", 0.6667, 0.3333, 0.1132], ["Ga", 0.8333, 0.6667, 0.1132], ["Ga", 0.8333, 0.1667, 0.1132], ["N", 0.1667, 0.6667, 0.1272], ["N", 0.3333, 1.0, 0.1272], ["N", 0.1667, 0.1667, 0.1272], ["N", 0.3333, 0.5, 0.1272], ["N", 0.5, 0.8333, 0.1272], ["N", 0.5, 0.3333, 0.1272], ["N", 0.6667, 0.6667, 0.1272], ["N", 0.8333, 1.0, 0.1272], ["N", 0.6667, 0.1667, 0.1272], ["N", 0.8333, 0.5, 0.1272], ["N", 0.0, 0.8333, 0.1272], ["N", 1.0, 0.3333, 0.1272], ["Ga", 0.1667, 0.6667, 0.1698], ["Ga", 0.3333, 1.0, 0.1698], ["Ga", 0.1667, 0.1667, 0.1698], ["Ga", 0.3333, 0.5, 0.1698], ["Ga", 0.5, 0.8333, 0.1698], ["Ga", 0.5, 0.3333, 0.1698], ["Ga", 0.6667, 0.6667, 0.1698], ["Ga", 0.8333, 1.0, 0.1698], ["Ga", 0.6667, 0.1667, 0.1698], ["Ga", 0.8333, 0.5, 0.1698], ["Ga", 0.0, 0.8333, 0.1698], ["Ga", 1.0, 0.3333, 0.1698], ["N", 0.0, 0.5, 0.1838], ["N", 0.1667, 0.8333, 0.1838], ["N", 0.0, 0.0, 0.1838], ["N", 0.1667, 0.3333, 0.1838], ["N", 0.3333, 0.6667, 0.1838], ["N", 0.3333, 0.1667, 0.1838], ["N", 0.5, 0.5, 0.1838], ["N", 0.6667, 0.8333, 0.1838], ["N", 0.5, 0.0, 0.1838], ["N", 0.6667, 0.3333, 0.1838], ["N", 0.8333, 0.6667, 0.1838], ["N", 0.8333, 0.1667, 0.1838], ["Ga", 0.0, 0.5, 0.2264], ["Ga", 0.1667, 0.8333, 0.2264], ["Ga", 0.0, 0.0, 0.2264], ["Ga", 0.1667, 0.3333, 0.2264], ["Ga", 0.3333, 0.6667, 0.2264], ["Ga", 0.3333, 0.1667, 0.2264], ["Ga", 0.5, 0.5, 0.2264], ["Ga", 0.6667, 0.8333, 0.2264], ["Ga", 0.5, 0.0, 0.2264], ["Ga", 0.6667, 0.3333, 0.2264], ["Ga", 0.8333, 0.6667, 0.2264], ["Ga", 0.8333, 0.1667, 0.2264], ["N", 0.1667, 0.6667, 0.2404], ["N", 0.3333, 1.0, 0.2404], ["N", 0.1667, 0.1667, 0.2404], ["N", 0.3333, 0.5, 0.2404], ["N", 0.5, 0.8333, 0.2404], ["N", 0.5, 0.3333, 0.2404], ["N", 0.6667, 0.6667, 0.2404], ["N", 0.8333, 1.0, 0.2404], ["N", 0.6667, 0.1667, 0.2404], ["N", 0.8333, 0.5, 0.2404], ["N", 0.0, 0.8333, 0.2404], ["N", 1.0, 0.3333, 0.2404], ["H", 0.3333, 1.0, 0.2626], ["H", 0.1667, 0.1667, 0.2626], ["H", 0.3333, 0.5, 0.2626], ["H", 0.5, 0.8333, 0.2626], ["H", 0.6667, 0.6667, 0.2626], ["H", 0.6667, 0.1667, 0.2626], ["H", 0.8333, 0.5, 0.2626], ["H", 0.0, 0.8333, 0.2626], ["H", 1.0, 0.3333, 0.2626], ["Be", 0.6368, 0.6843, 0.659], ["O", 0.2776, 0.9812, 0.6945], ["Be", 0.1018, 0.6327, 0.8794], ["Be", 0.6963, 0.4624, 0.84], ["O", 0.7101, 0.1227, 0.9104], ["O", 0.025, 0.8639, 0.9146], ["Be", 0.2777, 0.4594, 0.7156], ["Be", 0.6413, 0.4595, 0.7578], ["Be", 0.172, 0.5022, 0.6659], ["Be", 0.8839, 0.948, 0.7842], ["Be", 0.6262, 0.3026, 0.6785], ["Be", 0.0031, 0.998, 0.9041], ["Be", 0.9725, 0.9793, 0.6914], ["Be", 0.2417, 0.5728, 0.8395], ["Be", 0.1245, 0.3036, 0.9256], ["O", 0.17, 0.7112, 0.6946], ["O", 0.0011, 0.7179, 0.7368], ["Be", 0.5979, 0.1049, 0.8894], ["Be", 0.7417, 0.9718, 0.6638], ["Be", 0.0827, 0.6773, 0.6658], ["O", 0.5964, 0.6965, 0.7933], ["O", 0.3618, 0.4111, 0.6922], ["Be", 0.898, 0.4434, 0.6704], ["O", 0.125, 0.1444, 0.9156], ["O", 0.4319, 0.9373, 0.6506], ["Mg", 0.2823, 0.4468, 0.7857], ["O", 0.6423, 0.8308, 0.6497], ["O", 0.0377, 0.7205, 0.8679], ["Be", 0.9969, 0.4468, 0.9093], ["Be", 0.4952, 0.1966, 0.7421], ["O", 0.2658, 0.3913, 0.9069], ["Mg", 0.2124, 0.2225, 0.6709], ["Be", 0.4685, 0.3314, 0.808], ["Be", 0.0642, 0.9683, 0.8005], ["O", 0.3746, 0.3381, 0.7851], ["Be", 0.355, 0.1074, 0.881], ["O", 0.0339, 0.6473, 0.7868], ["O", 0.8347, 0.1231, 0.9596], ["Be", 0.2878, 0.8408, 0.71], ["O", 0.8544, 0.451, 0.9168], ["O", 0.6348, 0.6762, 0.6937], ["Be", 0.5882, 0.2035, 0.7884], ["O", 0.6885, 0.3332, 0.9614], ["Be", 0.5789, 0.5462, 0.922], ["O", 0.7333, 0.3388, 0.6517], ["Be", 0.4818, 0.3911, 0.7081], ["Be", 0.303, 0.6839, 0.9008], ["Be", 0.9683, 0.4864, 0.84], ["Be", 0.2671, 0.0953, 0.7133], ["Be", 0.3704, 0.4887, 0.6626], ["O", 0.506, 0.5447, 0.6461], ["O", 0.556, 0.9898, 0.8668], ["Mg", 0.6555, 0.9207, 0.9002], ["Be", 0.6345, 0.8187, 0.7695], ["Be", 0.1817, 0.053, 0.8522], ["Be", 0.9103, 0.6711, 0.8496], ["O", 0.6954, 0.0768, 0.7307], ["O", 0.1308, 0.1073, 0.7085], ["Be", 0.3422, 0.0561, 0.8076], ["O", 0.6389, 0.7835, 0.7362], ["Be", 0.6464, 0.5935, 0.7993], ["Be", 0.8867, 0.8971, 0.8469], ["Be", 0.8242, 0.4365, 0.8855], ["O", 0.352, 0.5651, 0.8218], ["O", 0.9693, 0.4659, 0.8727], ["O", 0.2938, 0.1968, 0.8694], ["O", 0.0259, 0.9718, 0.8681], ["O", 0.9245, 0.5843, 0.6846], ["O", 0.9862, 0.5163, 0.9626], ["Be", 0.5133, 0.9408, 0.7971], ["Be", 0.7942, 0.977, 0.9482], ["Be", 0.9973, 0.3309, 0.706], ["Be", 0.7456, 0.2088, 0.6694], ["O", 0.1456, 0.4468, 0.6984], ["Be", 0.4855, 0.6966, 0.8135], ["O", 0.1955, 0.5483, 0.7709], ["Be", 0.8458, 0.1936, 0.9284], ["O", 0.386, 0.6223, 0.7285], ["Be", 0.7046, 0.0587, 0.7643], ["Be", 0.1645, 0.1343, 0.9494], ["Be", 0.7047, 0.7322, 0.8713], ["O", 0.5122, 0.5578, 0.9545], ["O", 0.3269, 0.1262, 0.6524], ["Be", 0.0405, 0.8466, 0.9493], ["O", 0.8753, 0.7128, 0.9599], ["O", 0.6877, 0.3993, 0.8701], ["O", 0.2377, 0.3462, 0.7425], ["O", 0.7158, 0.8748, 0.8618], ["Mg", 0.3655, 0.368, 0.9405], ["Be", 0.1043, 0.7243, 0.7586], ["O", 0.5866, 0.4696, 0.8219], ["O", 0.3614, 0.9329, 0.7974], ["Be", 0.1805, 0.9654, 0.6633], ["O", 0.447, 0.7913, 0.9144], ["Be", 0.5532, 0.0406, 0.7158], ["O", 0.1745, 0.2914, 0.9597], ["O", 0.6368, 0.0971, 0.7897], ["Mg", 0.766, 0.6075, 0.6869], ["O", 0.8454, 0.9582, 0.9181], ["Be", 0.8269, 0.0914, 0.7173], ["O", 0.5295, 0.395, 0.9169], ["O", 0.0519, 0.0143, 0.6576], ["Be", 0.1129, 0.2135, 0.7293], ["O", 0.5735, 0.145, 0.686], ["Mg", 0.8223, 0.7723, 0.9259], ["O", 0.6629, 0.8365, 0.9597], ["O", 0.3379, 0.1842, 0.9576], ["Mg", 0.3627, 0.8745, 0.8497], ["Be", 0.5107, 0.7018, 0.9522], ["O", 0.0942, 0.5042, 0.824], ["O", 0.8705, 0.3138, 0.6892], ["O", 0.0049, 0.9308, 0.7676], ["O", 0.1985, 0.031, 0.818], ["O", 0.3895, 0.2314, 0.7272], ["O", 0.0456, 0.5192, 0.6504], ["O", 0.3781, 0.7067, 0.9633], ["O", 0.7827, 0.6909, 0.6489], ["O", 0.2603, 0.6735, 0.8665], ["Be", 0.5458, 0.6261, 0.7243], ["O", 0.499, 0.1666, 0.8969], ["Be", 0.9656, 0.8349, 0.7399], ["O", 0.4787, 0.9924, 0.9582], ["O", 0.2072, 0.3778, 0.6493], ["Be", 0.0285, 0.6645, 0.7088], ["Be", 0.6171, 0.9187, 0.8475], ["O", 0.9735, 0.2078, 0.7258], ["O", 0.3315, 0.648, 0.6556], ["Be", 0.2851, 0.6518, 0.7483], ["Be", 0.8794, 0.5881, 0.7941], ["O", 0.479, 0.197, 0.8111], ["O", 0.0589, 0.9916, 0.964], ["O", 0.8998, 0.8396, 0.7107], ["O", 0.1287, 0.8179, 0.6487], ["Be", 0.1097, 0.566, 0.7935], ["O", 0.9293, 0.9465, 0.8154], ["Be", 0.3741, 0.3396, 0.7513], ["Be", 0.3844, 0.9107, 0.7622], ["O", 0.1423, 0.6175, 0.9139], ["O", 0.8587, 0.5328, 0.8282], ["O", 0.657, 0.6709, 0.9021], ["O", 0.8162, 0.983, 0.6931], ["O", 0.4547, 0.8665, 0.7034], ["Be", 0.2351, 0.2536, 0.8926], ["O", 0.5102, 0.8434, 0.8233], ["O", 0.5324, 0.4846, 0.7391], ["Be", 0.8331, 0.4394, 0.9489], ["O", 0.1501, 0.7962, 0.9591], ["Be", 0.424, 0.8454, 0.9451], ["O", 0.2576, 0.958, 0.8709], ["Be", 0.0983, 0.6484, 0.9455], ["Be", 0.4208, 0.8099, 0.6692], ["Be", 0.0888, 0.868, 0.8828], ["O", 0.7523, 0.5776, 0.7782], ["Be", 0.4164, 0.0505, 0.6705], ["O", 0.9917, 0.3128, 0.9196], ["Be", 0.5675, 0.3316, 0.8925], ["O", 0.4938, 0.8474, 0.7651], ["O", 0.8079, 0.7213, 0.851], ["Be", 0.7459, 0.8214, 0.7093], ["O", 0.7689, 0.9688, 0.774], ["O", 0.6133, 0.4123, 0.6927], ["Be", 0.4995, 0.7956, 0.7304], ["O", 0.4507, 0.0433, 0.7412], ["O", 0.7735, 0.1107, 0.6498], ["O", 0.6111, 0.3069, 0.7619], ["Mg", 0.5143, 0.1799, 0.9421], ["O", 0.2553, 0.783, 0.7456]]}, "structure_after_r2scan": {"lattice_angstrom": [[9.567, 5.524, 0.0], [-9.567, 5.524, 0.0], [0.0, 0.0, 45.878]], "sites_fractional": [["Ga", 0.003, 0.5024, 0.6102], ["Ga", 0.1611, 0.8304, 0.6098], ["Ga", 0.0025, 0.998, 0.6154], ["Ga", 0.1675, 0.3384, 0.6099], ["Ga", 0.3344, 0.6644, 0.6134], ["Ga", 0.3346, 0.1634, 0.6119], ["Ga", 0.5005, 0.505, 0.6085], ["Ga", 0.6642, 0.8322, 0.6093], ["Ga", 0.4884, 0.9899, 0.6125], ["Ga", 0.6731, 0.336, 0.6121], ["Ga", 0.8261, 0.6709, 0.6125], ["Ga", 0.8228, 0.159, 0.6111], ["N", 0.1702, 0.6674, 0.5974], ["N", 0.3286, 0.9976, 0.5967], ["N", 0.1669, 0.1673, 0.5994], ["N", 0.3308, 0.5019, 0.5956], ["N", 0.4956, 0.8307, 0.5974], ["N", 0.5024, 0.3335, 0.5993], ["N", 0.6646, 0.6688, 0.5946], ["N", 0.838, 0.0002, 0.5986], ["N", 0.6569, 0.1618, 0.5979], ["N", 0.8358, 0.505, 0.5984], ["N", 0.9952, 0.8345, 0.5975], ["N", 0.993, 0.3287, 0.5983], ["Ga", 0.1683, 0.6673, 0.555], ["Ga", 0.3331, 0.9997, 0.5548], ["Ga", 0.1661, 0.1658, 0.5559], ["Ga", 0.3332, 0.5014, 0.5542], ["Ga", 0.4986, 0.8326, 0.5551], ["Ga", 0.5005, 0.333, 0.5555], ["Ga", 0.6672, 0.6673, 0.5537], ["Ga", 0.8353, 1.0, 0.5555], ["Ga", 0.6645, 0.1656, 0.5553], ["Ga", 0.8336, 0.5016, 0.5555], ["Ga", 0.9985, 0.8338, 0.5553], ["Ga", 0.9988, 0.3325, 0.5551], ["N", 0.0, 0.5, 0.541], ["N", 0.1667, 0.8333, 0.541], ["N", 0.0, 0.0, 0.541], ["N", 0.1667, 0.3333, 0.541], ["N", 0.3333, 0.6667, 0.541], ["N", 0.3333, 0.1667, 0.541], ["N", 0.5, 0.5, 0.541], ["N", 0.6667, 0.8333, 0.541], ["N", 0.5, 0.0, 0.541], ["N", 0.6667, 0.3333, 0.541], ["N", 0.8333, 0.6667, 0.541], ["N", 0.8333, 0.1667, 0.541], ["Ga", 0.0, 0.5, 0.4983], ["Ga", 0.1667, 0.8333, 0.4983], ["Ga", 0.0, 0.0, 0.4983], ["Ga", 0.1667, 0.3333, 0.4983], ["Ga", 0.3333, 0.6667, 0.4983], ["Ga", 0.3333, 0.1667, 0.4983], ["Ga", 0.5, 0.5, 0.4983], ["Ga", 0.6667, 0.8333, 0.4983], ["Ga", 0.5, 0.0, 0.4983], ["Ga", 0.6667, 0.3333, 0.4983], ["Ga", 0.8333, 0.6667, 0.4983], ["Ga", 0.8333, 0.1667, 0.4983], ["N", 0.1667, 0.6667, 0.4844], ["N", 0.3333, 1.0, 0.4844], ["N", 0.1667, 0.1667, 0.4844], ["N", 0.3333, 0.5, 0.4844], ["N", 0.5, 0.8333, 0.4844], ["N", 0.5, 0.3333, 0.4844], ["N", 0.6667, 0.6667, 0.4844], ["N", 0.8333, 1.0, 0.4844], ["N", 0.6667, 0.1667, 0.4844], ["N", 0.8333, 0.5, 0.4844], ["N", 0.0, 0.8333, 0.4844], ["N", 1.0, 0.3333, 0.4844], ["Ga", 0.1667, 0.6667, 0.4417], ["Ga", 0.3333, 1.0, 0.4417], ["Ga", 0.1667, 0.1667, 0.4417], ["Ga", 0.3333, 0.5, 0.4417], ["Ga", 0.5, 0.8333, 0.4417], ["Ga", 0.5, 0.3333, 0.4417], ["Ga", 0.6667, 0.6667, 0.4417], ["Ga", 0.8333, 1.0, 0.4417], ["Ga", 0.6667, 0.1667, 0.4417], ["Ga", 0.8333, 0.5, 0.4417], ["Ga", 0.0, 0.8333, 0.4417], ["Ga", 1.0, 0.3333, 0.4417], ["N", 0.0, 0.5, 0.4278], ["N", 0.1667, 0.8333, 0.4278], ["N", 0.0, 0.0, 0.4278], ["N", 0.1667, 0.3333, 0.4278], ["N", 0.3333, 0.6667, 0.4278], ["N", 0.3333, 0.1667, 0.4278], ["N", 0.5, 0.5, 0.4278], ["N", 0.6667, 0.8333, 0.4278], ["N", 0.5, 0.0, 0.4278], ["N", 0.6667, 0.3333, 0.4278], ["N", 0.8333, 0.6667, 0.4278], ["N", 0.8333, 0.1667, 0.4278], ["Ga", 0.0, 0.5, 0.3851], ["Ga", 0.1667, 0.8333, 0.3851], ["Ga", 0.0, 0.0, 0.3851], ["Ga", 0.1667, 0.3333, 0.3851], ["Ga", 0.3333, 0.6667, 0.3851], ["Ga", 0.3333, 0.1667, 0.3851], ["Ga", 0.5, 0.5, 0.3851], ["Ga", 0.6667, 0.8333, 0.3851], ["Ga", 0.5, 0.0, 0.3851], ["Ga", 0.6667, 0.3333, 0.3851], ["Ga", 0.8333, 0.6667, 0.3851], ["Ga", 0.8333, 0.1667, 0.3851], ["N", 0.1667, 0.6667, 0.3712], ["N", 0.3333, 1.0, 0.3712], ["N", 0.1667, 0.1667, 0.3712], ["N", 0.3333, 0.5, 0.3712], ["N", 0.5, 0.8333, 0.3712], ["N", 0.5, 0.3333, 0.3712], ["N", 0.6667, 0.6667, 0.3712], ["N", 0.8333, 1.0, 0.3712], ["N", 0.6667, 0.1667, 0.3712], ["N", 0.8333, 0.5, 0.3712], ["N", 0.0, 0.8333, 0.3712], ["N", 1.0, 0.3333, 0.3712], ["H", 0.3333, 1.0, 0.3489], ["H", 0.1667, 0.1667, 0.3489], ["H", 0.3333, 0.5, 0.3489], ["H", 0.5, 0.8333, 0.3489], ["H", 0.6667, 0.6667, 0.3489], ["H", 0.6667, 0.1667, 0.3489], ["H", 0.8333, 0.5, 0.3489], ["H", 0.0, 0.8333, 0.3489], ["H", 1.0, 0.3333, 0.3489], ["Ga", 0.9991, 0.5012, 0.0019], ["Ga", 0.1671, 0.83, 0.9993], ["Ga", 0.0075, 0.997, 0.0024], ["Ga", 0.1641, 0.3279, 0.9991], ["Ga", 0.338, 0.6705, 0.0017], ["Ga", 0.3312, 0.1663, 0.9989], ["Ga", 0.5051, 0.5054, 0.9993], ["Ga", 0.6704, 0.8363, 0.0021], ["Ga", 0.4991, 0.9988, 0.9989], ["Ga", 0.67, 0.3339, 0.0013], ["Ga", 0.8395, 0.6713, 0.9992], ["Ga", 0.8327, 0.163, 0.999], ["N", 0.1701, 0.666, 0.0144], ["N", 0.3324, 0.0001, 0.0131], ["N", 0.1698, 0.1683, 0.0152], ["N", 0.3341, 0.4985, 0.0126], ["N", 0.5049, 0.8378, 0.0152], ["N", 0.5005, 0.3357, 0.0126], ["N", 0.6693, 0.6676, 0.0137], ["N", 0.8392, 0.0001, 0.0141], ["N", 0.6671, 0.1638, 0.0137], ["N", 0.8328, 0.5026, 0.015], ["N", 0.0042, 0.8302, 0.0157], ["N", 0.9991, 0.3315, 0.0129], ["Ga", 0.1672, 0.6673, 0.0568], ["Ga", 0.3328, 1.0, 0.0559], ["Ga", 0.1676, 0.1671, 0.0569], ["Ga", 0.3332, 0.4992, 0.056], ["Ga", 0.5008, 0.8349, 0.0571], ["Ga", 0.4996, 0.3336, 0.056], ["Ga", 0.6674, 0.6664, 0.0565], ["Ga", 0.8344, 0.0004, 0.0567], ["Ga", 0.6665, 0.1656, 0.0563], ["Ga", 0.833, 0.501, 0.0569], ["Ga", 0.0006, 0.8324, 0.0571], ["Ga", 0.9999, 0.3326, 0.0561], ["N", 0.0, 0.5, 0.0706], ["N", 0.1667, 0.8333, 0.0706], ["N", 0.0, 0.0, 0.0706], ["N", 0.1667, 0.3333, 0.0706], ["N", 0.3333, 0.6667, 0.0706], ["N", 0.3333, 0.1667, 0.0706], ["N", 0.5, 0.5, 0.0706], ["N", 0.6667, 0.8333, 0.0706], ["N", 0.5, 0.0, 0.0706], ["N", 0.6667, 0.3333, 0.0706], ["N", 0.8333, 0.6667, 0.0706], ["N", 0.8333, 0.1667, 0.0706], ["Ga", 0.0, 0.5, 0.1132], ["Ga", 0.1667, 0.8333, 0.1132], ["Ga", 0.0, 0.0, 0.1132], ["Ga", 0.1667, 0.3333, 0.1132], ["Ga", 0.3333, 0.6667, 0.1132], ["Ga", 0.3333, 0.1667, 0.1132], ["Ga", 0.5, 0.5, 0.1132], ["Ga", 0.6667, 0.8333, 0.1132], ["Ga", 0.5, 0.0, 0.1132], ["Ga", 0.6667, 0.3333, 0.1132], ["Ga", 0.8333, 0.6667, 0.1132], ["Ga", 0.8333, 0.1667, 0.1132], ["N", 0.1667, 0.6667, 0.1272], ["N", 0.3333, 1.0, 0.1272], ["N", 0.1667, 0.1667, 0.1272], ["N", 0.3333, 0.5, 0.1272], ["N", 0.5, 0.8333, 0.1272], ["N", 0.5, 0.3333, 0.1272], ["N", 0.6667, 0.6667, 0.1272], ["N", 0.8333, 1.0, 0.1272], ["N", 0.6667, 0.1667, 0.1272], ["N", 0.8333, 0.5, 0.1272], ["N", 0.0, 0.8333, 0.1272], ["N", 1.0, 0.3333, 0.1272], ["Ga", 0.1667, 0.6667, 0.1698], ["Ga", 0.3333, 1.0, 0.1698], ["Ga", 0.1667, 0.1667, 0.1698], ["Ga", 0.3333, 0.5, 0.1698], ["Ga", 0.5, 0.8333, 0.1698], ["Ga", 0.5, 0.3333, 0.1698], ["Ga", 0.6667, 0.6667, 0.1698], ["Ga", 0.8333, 1.0, 0.1698], ["Ga", 0.6667, 0.1667, 0.1698], ["Ga", 0.8333, 0.5, 0.1698], ["Ga", 0.0, 0.8333, 0.1698], ["Ga", 1.0, 0.3333, 0.1698], ["N", 0.0, 0.5, 0.1838], ["N", 0.1667, 0.8333, 0.1838], ["N", 0.0, 0.0, 0.1838], ["N", 0.1667, 0.3333, 0.1838], ["N", 0.3333, 0.6667, 0.1838], ["N", 0.3333, 0.1667, 0.1838], ["N", 0.5, 0.5, 0.1838], ["N", 0.6667, 0.8333, 0.1838], ["N", 0.5, 0.0, 0.1838], ["N", 0.6667, 0.3333, 0.1838], ["N", 0.8333, 0.6667, 0.1838], ["N", 0.8333, 0.1667, 0.1838], ["Ga", 0.0, 0.5, 0.2264], ["Ga", 0.1667, 0.8333, 0.2264], ["Ga", 0.0, 0.0, 0.2264], ["Ga", 0.1667, 0.3333, 0.2264], ["Ga", 0.3333, 0.6667, 0.2264], ["Ga", 0.3333, 0.1667, 0.2264], ["Ga", 0.5, 0.5, 0.2264], ["Ga", 0.6667, 0.8333, 0.2264], ["Ga", 0.5, 0.0, 0.2264], ["Ga", 0.6667, 0.3333, 0.2264], ["Ga", 0.8333, 0.6667, 0.2264], ["Ga", 0.8333, 0.1667, 0.2264], ["N", 0.1667, 0.6667, 0.2404], ["N", 0.3333, 1.0, 0.2404], ["N", 0.1667, 0.1667, 0.2404], ["N", 0.3333, 0.5, 0.2404], ["N", 0.5, 0.8333, 0.2404], ["N", 0.5, 0.3333, 0.2404], ["N", 0.6667, 0.6667, 0.2404], ["N", 0.8333, 1.0, 0.2404], ["N", 0.6667, 0.1667, 0.2404], ["N", 0.8333, 0.5, 0.2404], ["N", 0.0, 0.8333, 0.2404], ["N", 1.0, 0.3333, 0.2404], ["H", 0.3333, 1.0, 0.2626], ["H", 0.1667, 0.1667, 0.2626], ["H", 0.3333, 0.5, 0.2626], ["H", 0.5, 0.8333, 0.2626], ["H", 0.6667, 0.6667, 0.2626], ["H", 0.6667, 0.1667, 0.2626], ["H", 0.8333, 0.5, 0.2626], ["H", 0.0, 0.8333, 0.2626], ["H", 1.0, 0.3333, 0.2626], ["Be", 0.6347, 0.6856, 0.6589], ["O", 0.2641, 0.984, 0.6952], ["Be", 0.088, 0.6287, 0.8794], ["Be", 0.6843, 0.457, 0.8401], ["O", 0.6985, 0.1249, 0.9103], ["O", 0.0118, 0.8604, 0.9151], ["Be", 0.2678, 0.4676, 0.7166], ["Be", 0.6305, 0.4603, 0.7582], ["Be", 0.1623, 0.5017, 0.6661], ["Be", 0.866, 0.9431, 0.7851], ["Be", 0.6152, 0.3031, 0.6789], ["Be", 0.9922, 0.9956, 0.9043], ["Be", 0.9664, 0.9852, 0.6923], ["Be", 0.2293, 0.5673, 0.8409], ["Be", 0.1145, 0.3015, 0.9259], ["O", 0.1624, 0.7148, 0.6947], ["O", 0.9886, 0.7161, 0.737], ["Be", 0.5871, 0.1061, 0.8887], ["Be", 0.7398, 0.9758, 0.6637], ["Be", 0.074, 0.6782, 0.6662], ["O", 0.5788, 0.69, 0.7932], ["O", 0.354, 0.4168, 0.6929], ["Be", 0.8894, 0.4438, 0.6707], ["O", 0.1156, 0.1413, 0.9158], ["O", 0.4218, 0.9379, 0.6508], ["Mg", 0.2717, 0.4475, 0.7879], ["O", 0.6511, 0.8348, 0.6492], ["O", 0.0226, 0.7157, 0.8684], ["Be", 0.9868, 0.4448, 0.9096], ["Be", 0.4831, 0.2, 0.7425], ["O", 0.2544, 0.3886, 0.9071], ["Mg", 0.2076, 0.2273, 0.6713], ["Be", 0.4544, 0.3301, 0.8089], ["Be", 0.0472, 0.9649, 0.801], ["O", 0.3629, 0.3388, 0.7858], ["Be", 0.3403, 0.1031, 0.8812], ["O", 0.0224, 0.6447, 0.7871], ["O", 0.8224, 0.1206, 0.9597], ["Be", 0.2745, 0.8437, 0.7111], ["O", 0.845, 0.451, 0.917], ["O", 0.6298, 0.6785, 0.6939], ["Be", 0.5729, 0.2014, 0.7888], ["O", 0.6814, 0.3312, 0.9616], ["Be", 0.5716, 0.5416, 0.9225], ["O", 0.7232, 0.3401, 0.6521], ["Be", 0.4716, 0.3945, 0.7089], ["Be", 0.2902, 0.6899, 0.9005], ["Be", 0.9562, 0.4818, 0.84], ["Be", 0.2537, 0.0979, 0.7142], ["Be", 0.3644, 0.4944, 0.6632], ["O", 0.4991, 0.5491, 0.6463], ["O", 0.5502, 0.9956, 0.8654], ["Mg", 0.6437, 0.9246, 0.8996], ["Be", 0.6176, 0.813, 0.7697], ["Be", 0.1668, 0.0492, 0.8524], ["Be", 0.8958, 0.6665, 0.85], ["O", 0.6832, 0.0758, 0.7315], ["O", 0.1198, 0.114, 0.709], ["Be", 0.3272, 0.0548, 0.8082], ["O", 0.6305, 0.788, 0.7361], ["Be", 0.6328, 0.5901, 0.7997], ["Be", 0.8725, 0.8923, 0.8477], ["Be", 0.8127, 0.4311, 0.8858], ["O", 0.3433, 0.5593, 0.825], ["O", 0.9577, 0.4612, 0.8728], ["O", 0.2803, 0.1934, 0.8693], ["O", 0.0125, 0.9682, 0.8685], ["O", 0.9162, 0.5831, 0.6853], ["O", 0.9788, 0.5147, 0.9626], ["Be", 0.4966, 0.9367, 0.7977], ["Be", 0.787, 0.9767, 0.9483], ["Be", 0.9864, 0.3339, 0.7067], ["Be", 0.7365, 0.2105, 0.6691], ["O", 0.1343, 0.4471, 0.6987], ["Be", 0.4718, 0.6907, 0.8147], ["O", 0.2075, 0.5698, 0.774], ["Be", 0.8338, 0.1922, 0.9285], ["O", 0.3793, 0.6278, 0.7284], ["Be", 0.6931, 0.0589, 0.7651], ["Be", 0.1559, 0.1314, 0.9496], ["Be", 0.6902, 0.7277, 0.8722], ["O", 0.5097, 0.5519, 0.9557], ["O", 0.3215, 0.1277, 0.6525], ["Be", 0.0318, 0.8435, 0.9495], ["O", 0.869, 0.7087, 0.9602], ["O", 0.6764, 0.3934, 0.8701], ["O", 0.2265, 0.3523, 0.7435], ["O", 0.6991, 0.8688, 0.8622], ["Mg", 0.3566, 0.3653, 0.9404], ["Be", 0.0922, 0.7231, 0.7589], ["O", 0.5752, 0.4674, 0.8225], ["O", 0.3482, 0.9329, 0.7979], ["Be", 0.1695, 0.9651, 0.6637], ["O", 0.4315, 0.8047, 0.9127], ["Be", 0.5419, 0.0428, 0.7162], ["O", 0.1664, 0.2888, 0.9599], ["O", 0.6199, 0.0927, 0.79], ["Mg", 0.7568, 0.6045, 0.688], ["O", 0.8345, 0.9592, 0.9178], ["Be", 0.8165, 0.0961, 0.7177], ["O", 0.5178, 0.391, 0.9164], ["O", 0.0458, 0.0162, 0.658], ["Be", 0.1021, 0.2203, 0.7301], ["O", 0.5625, 0.146, 0.6864], ["Mg", 0.8095, 0.7735, 0.9279], ["O", 0.6646, 0.8314, 0.9602], ["O", 0.331, 0.1824, 0.9579], ["Mg", 0.3518, 0.8733, 0.8502], ["Be", 0.5143, 0.6969, 0.9547], ["O", 0.0837, 0.5014, 0.8244], ["O", 0.8595, 0.3131, 0.6895], ["O", 0.9869, 0.9265, 0.7685], ["O", 0.1823, 0.0277, 0.8183], ["O", 0.3759, 0.2336, 0.7281], ["O", 0.0368, 0.5194, 0.6507], ["O", 0.3827, 0.7067, 0.9626], ["O", 0.7752, 0.6806, 0.6493], ["O", 0.246, 0.6723, 0.8666], ["Be", 0.5364, 0.6287, 0.7245], ["O", 0.4847, 0.1623, 0.8967], ["Be", 0.9533, 0.8336, 0.7405], ["O", 0.4748, 0.9911, 0.9588], ["O", 0.2017, 0.3806, 0.6495], ["Be", 0.0208, 0.6657, 0.7092], ["Be", 0.6051, 0.9166, 0.8469], ["O", 0.9612, 0.2124, 0.7275], ["O", 0.3233, 0.6496, 0.6561], ["Be", 0.308, 0.6822, 0.7536], ["Be", 0.8676, 0.5851, 0.7943], ["O", 0.4643, 0.195, 0.8116], ["O", 0.0498, 0.9889, 0.964], ["O", 0.8932, 0.8443, 0.7111], ["O", 0.1214, 0.8186, 0.6489], ["Be", 0.1056, 0.5719, 0.7946], ["O", 0.9134, 0.9446, 0.8164], ["Be", 0.3615, 0.3432, 0.752], ["Be", 0.3691, 0.9168, 0.7625], ["O", 0.1299, 0.6155, 0.9141], ["O", 0.8469, 0.5296, 0.8284], ["O", 0.6461, 0.6694, 0.9034], ["O", 0.81, 0.9891, 0.6937], ["O", 0.443, 0.8703, 0.7036], ["Be", 0.223, 0.2517, 0.8925], ["O", 0.4957, 0.8387, 0.8232], ["O", 0.5223, 0.4874, 0.7397], ["Be", 0.825, 0.4396, 0.9492], ["O", 0.1438, 0.7954, 0.959], ["Be", 0.4193, 0.8456, 0.9448], ["O", 0.2432, 0.9535, 0.8714], ["Be", 0.0876, 0.6472, 0.9454], ["Be", 0.3987, 0.8087, 0.6702], ["Be", 0.0747, 0.8629, 0.8832], ["O", 0.7413, 0.578, 0.7787], ["Be", 0.4062, 0.0525, 0.6706], ["O", 0.9812, 0.31, 0.9199], ["Be", 0.5534, 0.3265, 0.8919], ["O", 0.4672, 0.8333, 0.7647], ["O", 0.7944, 0.7177, 0.8519], ["Be", 0.739, 0.8249, 0.7095], ["O", 0.7491, 0.9633, 0.7757], ["O", 0.6025, 0.4112, 0.694], ["Be", 0.4909, 0.7973, 0.7285], ["O", 0.4408, 0.0477, 0.7417], ["O", 0.7652, 0.1126, 0.6497], ["O", 0.5991, 0.3075, 0.7627], ["Mg", 0.5074, 0.1763, 0.942], ["O", 0.2427, 0.7919, 0.7461]]}, "definitions": "The barrier for holes is the channel's valence edge less the insulator's, and that for electrons is the insulator's conduction edge less the channel's. By our own rule, the glass's valence edge passes over one filled level for every 20 anions, which in oxides usually puts it 0.2 to 0.7 eV under the highest, and with nitrogen can put it further. Its conduction edge passes over up to as many empty levels that are spread over fewer than ten atoms.", "run_times": ["r²SCAN and HSE06 on the channel's crystal (4 atoms): 11 s on 16 vCPUs (Intel Xeon).", "melt, quench and vibrations of the glass with PET-MAD, 6 runs (150 atoms): 2,165 to 2,335 s each on 4 vCPUs (Intel Xeon).", "r²SCAN relaxation of the glass in the DFT code, 6 runs (150 atoms): 106 to 310 s each on 16 vCPUs (AMD EPYC, Intel Xeon).", "levels of the glass in the DFT code, once with HSE06 and twice with dielectric-dependent PBE0, 6 runs (150 atoms): 158 to 509 s each on 16 vCPUs (AMD EPYC, Intel Xeon).", "melt and quench of the insulator on the channel with PET-MAD, 10 runs (335 atoms): 821 to 2,396 s each on 16 vCPUs (AMD EPYC, Intel Xeon).", "r²SCAN relaxation of the stack in the DFT code, 10 runs (425 atoms): 303 to 823 s each on 16 vCPUs (AMD EPYC, Intel Xeon)."]}